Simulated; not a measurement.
{"formula": "Rb2Po5", "space_group": "C2/m", "property": "band gap", "method": {"name": "HSE06, without phonons or spin–orbit coupling, but for the values that name the coupling", "program": "dft", "known_error": "In our tests HSE06 closed several narrow gaps, of up to 0.3 eV, and an optical one of 0.75 eV. A zero can also be false where the real crystal has a lower symmetry."}, "notes": ["The calculation keeps the crystal's symmetry, so it could miss a gap that needs orbitals or charges to order, or atoms to pair.", "The remaining notes are on the crystal's structure and ground state.", "Nearly all the compounds of Po from which the hull is built are copies of like elements' compounds, so a missing competing phase is likelier than usual."], "caution": "The crystal's structure or ground state is in some doubt; see the notes after the results.", "structure": {"cell": {"a": 11.728, "b": 9.295, "c": 6.135, "beta": 118.35}, "sites": [["Rb", "4i", 0.3098, 0, 0.6356], ["Po", "2a", 0, 0, 0], ["Po", "8j", 0.0989, 0.2505, 0.7775]], "relaxed_in": "r²SCAN+rVV10", "starting_structure": "a guess, made by putting other elements into another crystal's structure, with its cell estimated from like compounds, by learned potentials and a fit to DFT's volumes"}, "values": {"band_gap_eV": 0.0, "band_gap_with_spin_orbit_eV": 0.0}, "ground_state": {"method": "r²SCAN+rVV10", "program": "dft", "energy_above_hull_meV_per_atom": 1, "band_gap_eV": 0.0, "band_gap_with_spin_orbit_eV": 0.0, "magnetic_order": "none"}, "notes_on_the_results": {"notes": ["The valence and conduction bands overlap, by at least 0.14 eV.", "When HSE06 is made self-consistent with spin–orbit coupling, any gap is still under 0.05 eV.", "The remaining notes are on the crystal's structure and ground state.", "The ground state's bands, in r²SCAN+rVV10, touch or overlap only slightly, and that functional can close a real gap."]}, "run_times": {"this_property": ["HSE06 single point with band energies (7 atoms, 75 k-points, bands at 9 k-points): 90 s on 16 vCPUs (AMD EPYC).", "HSE06+SOC single point with band energies (7 atoms, 75 k-points, bands at 4 k-points): 52 min on 32 vCPUs (Intel Xeon).", "Together these used 28 vCPU-hours."]}}